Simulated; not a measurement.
{"formula": "TlBiCr2O8", "space_group": "P-3", "property": "elastic stiffness", "method": {"name": "r²SCAN, from the stresses under strains of about 1% with the atoms relaxed, at 0 K", "program": "dft", "known_error": "In our tests of r²SCAN on semiconductors and insulators without moments, the bulk modulus was typically 6% from the measured one (167 crystals), and the shear modulus 4%, mostly too high (57)."}, "notes": ["The constants are the independent ones, in Voigt's notation, with x along a and y in the plane of a and b.", "The first three moduli are a polycrystal's, as Hill's means of Reuss's and Voigt's bounds, and they give the sound speeds and the Debye temperature. The hydrostatic bulk modulus is a single crystal's, in the limit of zero pressure. The minimum conductivity is Cahill's estimate of what vibrations alone would carry in the same solid fully disordered, at high temperature, and isn't the crystal's.", "An elastically stable crystal can still have unstable vibrations.", "The values leave out spin–orbit coupling.", "The remaining notes are on the crystal's structure and ground state.", "With spin–orbit coupling a gap in r²SCAN is usually too narrow, so it needn't be nearer the real one than the gap without."], "values": {"bulk_modulus_GPa": 14.8, "shear_modulus_GPa": 11.7, "young_modulus_GPa": 27.7, "poisson_ratio": 0.19, "elastically_stable": true, "elastic_constants_GPa": {"C11": 27.3, "C12": 0.1, "C13": 13.5, "C33": 33.6, "C44": 15.3, "C14": 2.9, "C15": -3.8}, "density_g_per_cm3": 5.23, "hydrostatic_bulk_modulus_GPa": 13.7, "bulk_modulus_bounds_GPa": [13.7, 15.8], "shear_modulus_bounds_GPa": [10.4, 12.9], "universal_anisotropy_index": 1.4, "bulk_over_shear_modulus": 1.26, "young_moduli_along_x_y_z_GPa": [19.7, 19.7, 20.3], "linear_compressibilities_along_x_y_z_per_TPa": [36.1, 36.1, 0.72], "longitudinal_sound_speed_km_per_s": 2.41, "transverse_sound_speed_km_per_s": 1.49, "mean_sound_speed_km_per_s": 1.65, "debye_temperature_K": 190, "minimum_lattice_thermal_conductivity_W_per_m_K": 0.45}, "structure": {"cell": {"a": 5.436, "c": 8.003}, "sites": [["Tl", "1a", 0, 0, 0], ["Bi", "1b", 0, 0, 0.5], ["Cr", "2d", "1/3", "2/3", 0.2486], ["O", "2d", "1/3", "2/3", 0.0489], ["O", "6g", 0.0712, 0.3571, 0.3159]], "relaxed_in": "r²SCAN", "starting_structure": "a calculated one from the Alexandria database"}, "ground_state": {"method": "r²SCAN", "program": "dft", "energy_above_hull_meV_per_atom": 0, "magnetic_order": "none"}, "notes_on_the_results": {"notes": ["The remaining notes are on the crystal's structure and ground state.", "Without spin–orbit coupling, a wide gap in r²SCAN of an oxide of Bi is typically within about 10% of the measured edge of absorption."]}, "run_times": {"this_property": ["r²SCAN relaxation in a fixed cell for the elastic constants, 5 runs (12 atoms, 81 k-points): from 6 s (1 step) to 25 s (6 steps) on 16 vCPUs (Intel Xeon), summing to 80 s."]}}